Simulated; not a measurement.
{"formula": "Sr2FeGaO5", "space_group": "Cmc2_1", "property": "dielectric response", "method": {"name": "r²SCAN+U (U = 2.5 eV on Fe) finite displacements for the vibrations and the Born charges, by forces and Berry phases, and HSE06 perturbation theory for the electronic permittivity, at 0 K, in its magnetic order and averaged over that order's domains", "program": "dft", "known_error": "In our tests of this method on magnetic insulators in which HSE06 gave a value, most of them with a U, the electronic permittivity was typically 5% from the measured one (12 crystals, whose mean errors reached 10%), and the static one typically 7% (15, many measured at room temperature, whose mean errors reached 21%)."}, "notes": ["Perturbation theory here doesn't take r²SCAN with spin, so the electronic permittivity is HSE06's, on the same structure.", "The indices and the reflectance, at normal incidence, hold well below the gap and above the vibrations, and the polarisability is by Clausius and Mossotti's relation. A single permittivity is a mean over directions, and the single index and the reflectance follow from the mean electronic permittivity. The principal indices are listed lowest first, and the birefringence is their spread.", "Tensors have x along a and y in the plane of a and b, and a Born tensor is that of the atom at its site's listed position, with a row for each direction of the field. An element's sites are numbered in the structure's order.", "The listed frequencies are harmonic, at Γ and transverse, with each degenerate set given once. Stability away from Γ wasn't calculated.", "The static permittivity is for a cell that keeps its shape, so it leaves out any part from a piezoelectric strain.", "The remaining notes are on the crystal's structure and ground state.", "In our tests on oxides, the gap in r²SCAN with a U missed measured ones by 0.5 eV on average, and was about as often too wide as too narrow.", "r²SCAN+U can choose the wrong magnetic order, or give one to a crystal that really has none."], "values": {"static_permittivity": 17.4, "electronic_permittivity": 3.85, "ionic_permittivity": 13.5, "refractive_index": 1.96, "principal_refractive_indices": [1.881, 1.953, 2.045], "birefringence": 0.163, "reflectance_below_the_gap": 0.105, "electronic_polarisability_Å3_per_formula_unit": 13.8, "static_permittivity_tensor": [[24.4, 0, 0], [0, 14.6, 0], [0, 0, 13.1]], "electronic_permittivity_tensor": [[4.18, 0, 0], [0, 3.82, 0], [0, 0, 3.54]], "born_charges_e": [{"site": "Sr1", "mean": 2.52, "tensor": [[2.31, 0, 0], [0, 2.56, 0.37], [0, 0.36, 2.68]]}, {"site": "Sr2", "mean": 2.55, "tensor": [[2.43, 0, 0], [0, 2.55, -0.15], [0, 0.08, 2.68]]}, {"site": "Fe", "mean": 3.17, "tensor": [[4.32, 0, 0], [0, 2.94, -0.06], [0, -0.11, 2.25]]}, {"site": "Ga", "mean": 2.72, "tensor": [[2.93, 0, 0], [0, 2.96, 0.18], [0, 0.32, 2.28]]}, {"site": "O1", "mean": -2.13, "tensor": [[-2.51, 0, 0], [0, -2.25, -0.14], [0, -0.04, -1.63]]}, {"site": "O2", "mean": -2.32, "tensor": [[-3.16, 0, 0], [0, -1.55, 0.12], [0, 0.06, -2.26]]}, {"site": "O3", "mean": -2.2, "tensor": [[-2.5, 0, 0], [0, -2.11, -0.11], [0, -0.2, -1.99]]}, {"site": "O4", "mean": -2.16, "tensor": [[-1.84, 0, 0], [0, -2.62, -0.07], [0, -0.11, -2.01]]}, {"site": "O5", "mean": -2.16, "tensor": [[-1.99, 0, 0], [0, -2.48, 0.06], [0, 0.11, -2.0]]}], "infrared_active_frequencies_cm-1": [92, 96, 107, 115, 117, 124, 127, 129, 135, 144, 160, 167, 181, 196, 201, 208, 227, 235, 253, 261, 282, 300, 303, 318, 318, 326, 360, 366, 381, 431, 457, 475, 486, 506, 536, 542, 551, 611, 611, 617, 656, 689], "permittivity_that_each_adds": [0.09, 0.18, 0.45, 0.17, 0.61, 0.02, 2.73, 0.61, 0.09, 0.45, 0.1, 0.01, 0.61, 0.53, 0.84, 0.4, 0.02, 0.21, 0.57, 0.0, 1.55, 0.79, 0.0, 0.58, 0.08, 0.07, 0.6, 0.29, 0.28, 0.0, 0.0, 0.14, 0.04, 0.03, 0.02, 0.0, 0.08, 0.0, 0.07, 0.14, 0.05, 0.01], "other_optical_frequencies_cm-1": [85, 95, 120, 125, 204, 284, 300, 324, 617], "highest_polar_longitudinal_frequency_cm-1": 695}, "structure": {"cell": {"a": 3.233, "b": 14.272, "c": 10.26}, "sites": [["Sr", "4a", 0, 0.1103, 0], ["Sr", "4a", 0, 0.1336, 0.3745], ["Fe", "4a", 0, 0.2206, 0.6579], ["Ga", "4a", 0, 0.4431, 0.2305], ["O", "4a", 0, 0.0518, 0.6397], ["O", "4a", 0, 0.2866, 0.0359], ["O", "4a", 0, 0.3159, 0.29], ["O", "4a", 0, 0.3504, 0.6803], ["O", "4a", 0, 0.4995, 0.8883]], "relaxed_in": "r²SCAN+U (U = 2.5 eV on Fe)", "starting_structure": "a calculated one from the Alexandria database"}, "ground_state": {"method": "r²SCAN+U", "program": "dft", "energy_above_hull_meV_per_atom": 74, "magnetic_order": "antiferromagnetic"}, "notes_on_the_results": {"notes": ["Of the 13.5 that the ions add to the mean permittivity, 2.73 comes from the vibration at 127 cm⁻¹ (kinetic energy 33% Fe, 30% O, 25% Ga and 12% Sr) and 1.55 from that at 282 cm⁻¹ (90% O). The lowest vibration that adds 0.1 or more is at 96 cm⁻¹ (40% Sr, 26% Ga, 19% O and 15% Fe), and adds 0.18. The polar vibrations' mean frequency, weighted by what each adds and taken over inverse squares, is 168 cm⁻¹.", "The lowest optical vibration's kinetic energy is 37% Sr, 37% Fe, 13% Ga and 13% O, and the highest one's 84% O and 15% Ga.", "For comparison, the crystal was relaxed again and calculated wholly in PBEsol, with a U of 3.5 eV on Fe. Its volume there is 1.7% smaller. Its gap on the k-mesh is then 2.04 eV. That gives a mean electronic permittivity of 4.61 and a static one of 20.1, with the lowest vibration at 83 cm⁻¹. That relaxation, and any run in PBEsol with phonons or Berry phases, count in this record's times, but not in its values."]}, "run_times": {"this_property": ["r²SCAN+U finite-difference Γ-point phonons with their ground state (36 atoms, 40 k-points, spin-polarised): 37 min on 16 vCPUs (Intel Xeon).", "r²SCAN+U single point with Berry-phase polarisation, 55 runs (36 atoms, 60 k-points, spin-polarised): 30 s to 1.9 min each on 16 vCPUs, summing to 46 min.", "HSE06 single point (36 atoms, 12 k-points, spin-polarised): 86 s on 16 vCPUs (Intel Xeon).", "HSE06 DFPT permittivity and Born charges with their ground state (36 atoms, 12 k-points, further k-points of its own for the field's response, spin-polarised): 5.5 min on 32 vCPUs (AMD EPYC).", "PBEsol+U single point (36 atoms, 24 k-points, spin-polarised): 28 s on 4 vCPUs (AMD EPYC).", "PBEsol+U single point (36 atoms, 90 k-points, spin-polarised): 32 s on 16 vCPUs (AMD EPYC).", "PBEsol+U relaxation (36 atoms, 24 k-points, spin-polarised, 7 steps): 29 s on 16 vCPUs (AMD EPYC).", "PBEsol+U single point with band energies, 2 runs (36 atoms, 90 k-points, spin-polarised): 59 s (bands at 31 k-points) and 84 s (bands at 79 k-points) on 16 vCPUs (AMD EPYC).", "PBEsol+U DFPT Γ-point phonons, permittivity and Born charges with their ground state (36 atoms, 40 k-points, further k-points of its own for the field's response, spin-polarised): 9.5 min on 16 vCPUs (Intel Xeon).", "Together these used 29 vCPU-hours."]}}